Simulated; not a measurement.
{"formula": "LiCuPdF6", "space_group": "Pc", "property": "orbital make-up of the electronic states", "method": {"name": "r²SCAN+U (U = 3 eV on Cu), with Löwdin's projections of the states", "program": "our DFT code", "known_error": "In our tests on eleven compounds of Cr to Ni, VASP's U, which acts on other orbitals than our DFT code's, gave the d states 1 to 9 points more of the valence edge, in one made the lowest empty state another band's, and moved the d states' centre up by up to 0.4 eV and the anion's p down by up to 0.6 in the five where those were compared, while another choice of orbitals often changes a share by 10 to 60% of itself."}, "notes": ["Our DFT code projects the states on free atoms' orbitals, made orthogonal by Löwdin's method, and our own script averages over energy, so counts and shares are approximate.", "A shell's centre is the mean energy of the middle 80% of its filled states, over all its element's atoms, and its marks are the means around their 10% and 90% points. Its count includes its share of the bonds, so a formally empty shell has one too.", "What a shell has below the lowest energy that is counted, as in the 2s bands of N, O and F, is left out, so its count can be short.", "Energies are from the valence-band top, and states are counted down to −12 eV. A shell may have gaps between its marks, so its centre is a mean and needn't be a level. Weight in a distant band can pull a mark far out, and the centre too.", "The U lowers the filled states of the shell that it acts on and raises the empty ones, so these figures depend on its size.", "The shares of the highest filled and the lowest empty state are means over any states that are degenerate with them. Those within 0.3 eV can differ, since a flatter band nearby can outweigh that state.", "The rest of the states lies in shells that aren't named, such as most elements' outer s, or in no orbital, as between the atoms. Most metals' empty p shells aren't projected on, so their neighbours' counts and shares take in part of that weight.", "The remaining notes are on the crystal's structure and ground state.", "r²SCAN+U can choose the wrong magnetic order, or give one to a crystal that really has none.", "Where Cu is beyond divalent, the gap and the moments can be false: r²SCAN with a U gave both to LaCuO₃, whose films are paramagnetic metals (Wang et al., arXiv:2504.07369, 2025).", "With a U, an order of the d orbitals can distort a crystal far more than it really does."], "caution": "The crystal's structure or ground state is in some doubt; see the notes after the results.", "structure": {"cell": {"a": 4.606, "b": 4.599, "c": 10.392, "beta": 111.86}, "sites": [["Li", "2a", 0, 0.2457, 0], ["Cu", "2a", 0.3189, 0.245, 0.3351], ["Pd", "2a", 0.6553, 0.2595, 0.6682], ["F", "2a", 0.0379, 0.458, 0.8399], ["F", "2a", 0.2814, 0.0586, 0.4924], ["F", "2a", 0.3614, 0.4296, 0.1728], ["F", "2a", 0.6105, 0.0589, 0.83], ["F", "2a", 0.7091, 0.454, 0.5124], ["F", "2a", 0.9426, 0.0404, 0.1602]], "relaxed_in": "r²SCAN+U (U = 3 eV on Cu)", "starting_structure": "a calculated one from the Alexandria database"}, "values": {"filled_shells": {"Cu 3d": {"electrons_per_atom": 9.1, "centre_eV": -3.42, "lower_mark_eV": -5.9, "upper_mark_eV": -1.5}, "Pd 4d": {"electrons_per_atom": 7.9, "centre_eV": -2.82, "lower_mark_eV": -6.1, "upper_mark_eV": -0.6}, "F 2p": {"electrons_per_atom": 5.6, "centre_eV": -3.76, "lower_mark_eV": -5.9, "upper_mark_eV": -1.6}}, "shares_within_0.3_eV_of_the_valence_band_top_percent": {"Pd 4d": 48, "F 2p": 45, "Cu 3d": 4, "the rest": 4}, "shares_within_0.3_eV_of_the_conduction_band_bottom_percent": {"Pd 4d": 54, "F 2p": 39, "Cu 3d": 2, "the rest": 5}, "shares_of_the_highest_filled_state_percent": {"Pd 4d": 46, "F 2p": 44, "Cu 3d": 6, "the rest": 3}, "shares_of_the_lowest_empty_state_percent": {"Pd 4d": 57, "F 2p": 35, "Cu 3d": 2, "the rest": 6}}, "ground_state": {"method": "r²SCAN+U", "program": "our DFT code", "energy_above_hull_meV_per_atom": 19, "magnetic_order": "antiferromagnetic"}, "notes_on_the_results": {"notes": ["The remaining notes are on the crystal's structure and ground state.", "The crystal's relaxation began in space group P4_2nm with 18 atoms in the primitive cell, and didn't keep that symmetry.", "Against the structure on which the magnetic orders were first compared, the lowest one's relaxation strains the crystal by up to 4.0% and shifts atoms by up to 0.11 Å.", "The electrons with a U may settle in several states, and this is the lowest that a search found in this cell.", "The crystal has moments on Pd, which has no U, and in our tests on such compounds the gap in r²SCAN+U was typically a third of HSE06's."]}, "run_times": {"this_property": ["Our DFT code, r²SCAN+U single point with density of states (36 atoms, 54 k-points, 504-point k-mesh for the density of states, spin-polarised): 10 min on 16 vCPUs (Intel Xeon)."]}}